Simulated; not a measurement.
{"material": "ZnS₀.₀₆₂₅Te₀.₉₃₇₅/InP₀.₈₇₅Sb₀.₁₂₅ on CdS₀.₅₆₂₅Se₀.₄₃₇₅(110)", "family": "junctions between semiconductors of different families", "design": {"substrate": "CdS0.5625Se0.4375", "face": "110", "first": "ZnS0.0625Te0.9375", "second": "InP0.875Sb0.125"}, "junction": "ZnS₀.₀₆₂₅Te₀.₉₃₇₅/InP₀.₈₇₅Sb₀.₁₂₅ on CdS₀.₅₆₂₅Se₀.₄₃₇₅(110)", "substrate": "CdS0.5625Se0.4375", "face": "110", "method": "VASP. Each layer is strained to the substrate's lattice and relaxed in r²SCAN+rVV10. Its band edges are HSE06's, plus the shift that spin–orbit coupling gives the valence edge in r²SCAN. A superlattice of the two, relaxed in r²SCAN, lines them up. An alloy's conduction edge is the centre of its lowest unfolded valley. Its valence edge comes from the centre of its cell's three top levels, split again by the standard three-band formula, with its parents' calculated splitting under this strain and the cell's own strength of spin–orbit coupling.", "check_against_measurements": {"summary": "Against 14 measured junctions between families, the barrier for holes missed by 0.38 eV on average and by up to 0.75. Ten have germanium or its tin alloy as one side, six of them from one laboratory, and all ten steps came out too large in size. Only two join a III–V to a II–VI, and both came out about 0.2 eV too small. The other two, with silicon and copper chloride, came out 0.6 eV too small, and silicon-rich layers were left out of these rules after that was seen. Ten were measured on (001), where the offset depends on the interface's make-up, and all were calculated on (110). Barriers for electrons missed by 0.34 on average, their changes were no better than predicting none, and the gaps weren't scored.", "properties": {"barrier for holes": {"bar": "missed, with values 0.38 eV off on average against a bar of 0.34, though its error in a change is 0.17 where predicting no change has 0.49", "least_change_taken_as_resolved": "0.65 eV"}}, "failed": {"barrier for electrons": "an error in a change of 0.34 eV, against a bar of 0.17 and 0.33 for predicting no change"}}, "limits": "The atoms are at rest and the interfaces abrupt. Each layer is taken as coherent and uniform, whether or not it could be grown so. This method's gaps are mostly too small, by up to about 0.3 eV in cubic III–V compounds, 0.5 in cubic II–VI ones and 0.9 in ZnO, so it can close a narrow gap that is really open. Real interfaces between families mix and dope each other, which is left out. Against the centre of the top levels in cells of 256 atoms, in r²SCAN without spin–orbit coupling, an alloy's valence edge was mostly within 0.04 eV, but up to 0.12 too low in alloys of very unlike anions, whose highest, partly localised level lay up to 0.18 above it. The small cell also mixes the valleys, so the conduction edge can lie 0.3 eV above the cell's lowest level, and is then uncertain by about 0.1.", "definition": "A barrier is the step in energy that a carrier meets in passing from the first layer into the second, as the mean of the superlattice's two interfaces. For electrons it is the second layer's conduction edge less the first's, and for holes the first layer's valence edge less the second's.", "barriers_eV": {"HSE06": {"electrons": -1.14, "holes": -0.082}, "HSE06 with spin–orbit coupling": {"electrons": -1.14, "holes": 0.082}}, "alignment_as_calculated": "of type II, with electrons in the second layer and holes in the first, whose edges lie 0.81 eV apart, though its smaller barrier is near enough to zero for the method's error to change the type", "first_layer": {"material": "ZnS0.0625Te0.9375", "cell": "one special quasirandom structure of 32 atoms", "unstrained_a_by_Vegards_law_A": 6.042, "mean_strain_in_plane_percent": -1.14, "strain_along_growth_axis_percent": 0.87, "mean_tensile_stress_in_plane_GPa": -1.2, "mean_bond_lengths_A": {"Zn–S": 2.386, "Zn–Te": 2.62}, "band_gap_eV": {"HSE06": 2.204, "HSE06 with spin–orbit coupling": 1.954}, "HSE06_valleys_above_conduction_edge_eV": {"Γ": [0.0], "L": [0.55, 0.55, 0.37, 0.37], "X": [0.76, 0.76, 0.57], "Δ": [0.73, 0.73, 0.6]}, "splitting_of_top_two_valence_bands_from_its_parents_under_this_strain_eV": 0.08, "small_cells_own_highest_level_above_the_valence_edge_eV": 0.001, "structure_before_relaxing": {"cell_A": [[8.447, 0.0, 0.0], [0.0, 11.946, 0.0], [0.0, 0.0, 8.604]], "symbols": ["Zn", "S", "Zn", "Te", "Zn", "Te", "Zn", "Te", "Zn", "Te", "Zn", "Te", "Zn", "Te", "Zn", "Te", "Zn", "Te", "Zn", "Te", "Zn", "Te", "Zn", "Te", "Zn", "Te", "Zn", "Te", "Zn", "Te", "Zn", "Te"], "positions_A": [[0.0, 0.0, 1.075], [0.0, 1.493, 3.226], [2.112, 2.986, 3.226], [2.112, 4.48, 1.075], [0.0, 0.0, 5.377], [0.0, 1.493, 7.528], [2.112, 2.986, 7.528], [2.112, 4.48, 5.377], [0.0, 5.973, 1.075], [0.0, 7.466, 3.226], [2.112, 8.96, 3.226], [2.112, 10.453, 1.075], [0.0, 5.973, 5.377], [0.0, 7.466, 7.528], [2.112, 8.96, 7.528], [2.112, 10.453, 5.377], [4.224, 0.0, 1.075], [4.224, 1.493, 3.226], [6.335, 2.986, 3.226], [6.335, 4.48, 1.075], [4.224, 0.0, 5.377], [4.224, 1.493, 7.528], [6.335, 2.986, 7.528], [6.335, 4.48, 5.377], [4.224, 5.973, 1.075], [4.224, 7.466, 3.226], [6.335, 8.96, 3.226], [6.335, 10.453, 1.075], [4.224, 5.973, 5.377], [4.224, 7.466, 7.528], [6.335, 8.96, 7.528], [6.335, 10.453, 5.377]]}, "structure_after_relaxing": {"cell_A": [[8.447, 0.0, 0.0], [0.0, 11.946, 0.0], [0.0, 0.0, 8.619]], "symbols": ["Zn", "S", "Zn", "Te", "Zn", "Te", "Zn", "Te", "Zn", "Te", "Zn", "Te", "Zn", "Te", "Zn", "Te", "Zn", "Te", "Zn", "Te", "Zn", "Te", "Zn", "Te", "Zn", "Te", "Zn", "Te", "Zn", "Te", "Zn", "Te"], "positions_A": [[0.0, 0.147, 1.242], [-0.0, 1.488, 3.227], [1.946, 2.858, 3.239], [2.088, 4.421, 1.112], [0.0, 0.146, 5.206], [-0.0, 1.454, 7.535], [2.094, 2.992, 7.547], [2.088, 4.421, 5.36], [0.0, 5.977, 1.067], [0.0, 7.455, 3.226], [2.115, 8.975, 3.239], [2.08, 10.49, 1.107], [0.0, 5.977, 5.379], [-0.0, 7.458, 7.535], [2.091, 9.016, 7.547], [2.08, 10.49, 5.364], [4.224, 0.017, 1.079], [4.224, 1.501, 3.227], [6.501, 2.858, 3.239], [6.359, 4.421, 1.112], [4.224, 0.017, 5.371], [4.224, 1.486, 7.537], [6.353, 2.992, 7.547], [6.359, 4.421, 5.36], [4.224, 5.941, 1.091], [4.224, 7.449, 3.232], [6.332, 8.975, 3.239], [6.367, 10.49, 1.107], [4.224, 5.942, 5.371], [4.224, 7.461, 7.542], [6.356, 9.016, 7.547], [6.367, 10.49, 5.364]]}}, "second_layer": {"material": "InP0.875Sb0.125", "cell": "one special quasirandom structure of 32 atoms", "unstrained_a_by_Vegards_law_A": 5.965, "mean_strain_in_plane_percent": 0.13, "strain_along_growth_axis_percent": -0.11, "mean_tensile_stress_in_plane_GPa": 0.2, "mean_bond_lengths_A": {"In–P": 2.563, "In–Sb": 2.746}, "band_gap_eV": {"HSE06": 0.983, "HSE06 with spin–orbit coupling": 0.897}, "HSE06_valleys_above_conduction_edge_eV": {"Γ": [0.0], "L": [0.88, 0.86, 0.9, 0.88], "X": [1.17, 1.17, 1.16], "Δ": [1.21, 1.21, 1.19]}, "splitting_of_top_two_valence_bands_from_its_parents_under_this_strain_eV": 0.009, "small_cells_own_highest_level_above_the_valence_edge_eV": 0.048, "structure_before_relaxing": {"cell_A": [[8.447, 0.0, 0.0], [0.0, 11.946, 0.0], [0.0, 0.0, 8.429]], "symbols": ["In", "P", "In", "P", "In", "P", "In", "P", "In", "P", "In", "P", "In", "P", "In", "P", "In", "P", "In", "P", "In", "Sb", "In", "P", "In", "P", "In", "P", "In", "P", "In", "Sb"], "positions_A": [[0.0, 0.0, 1.054], [0.0, 1.493, 3.161], [2.112, 2.986, 3.161], [2.112, 4.48, 1.054], [0.0, 0.0, 5.268], [0.0, 1.493, 7.375], [2.112, 2.986, 7.375], [2.112, 4.48, 5.268], [0.0, 5.973, 1.054], [0.0, 7.466, 3.161], [2.112, 8.96, 3.161], [2.112, 10.453, 1.054], [0.0, 5.973, 5.268], [0.0, 7.466, 7.375], [2.112, 8.96, 7.375], [2.112, 10.453, 5.268], [4.224, 0.0, 1.054], [4.224, 1.493, 3.161], [6.335, 2.986, 3.161], [6.335, 4.48, 1.054], [4.224, 0.0, 5.268], [4.224, 1.493, 7.375], [6.335, 2.986, 7.375], [6.335, 4.48, 5.268], [4.224, 5.973, 1.054], [4.224, 7.466, 3.161], [6.335, 8.96, 3.161], [6.335, 10.453, 1.054], [4.224, 5.973, 5.268], [4.224, 7.466, 7.375], [6.335, 8.96, 7.375], [6.335, 10.453, 5.268]]}, "structure_after_relaxing": {"cell_A": [[8.447, 0.0, 0.0], [0.0, 11.946, 0.0], [0.0, 0.0, 8.427]], "symbols": ["In", "P", "In", "P", "In", "P", "In", "P", "In", "P", "In", "P", "In", "P", "In", "P", "In", "P", "In", "P", "In", "Sb", "In", "P", "In", "P", "In", "P", "In", "P", "In", "Sb"], "positions_A": [[0.01, -0.001, 1.064], [0.022, 1.534, 3.136], [2.107, 3.021, 3.138], [2.093, 4.521, 1.079], [0.121, 0.124, 5.269], [0.029, 1.535, 7.405], [1.998, 3.137, 7.388], [2.093, 4.522, 5.239], [0.017, 5.972, 1.071], [0.025, 7.427, 3.141], [2.09, 8.923, 3.155], [2.088, 10.414, 1.075], [0.001, 6.003, 5.25], [0.024, 7.432, 7.394], [2.111, 8.953, 7.38], [2.069, 10.41, 5.246], [4.226, -0.126, 1.174], [4.203, 1.538, 3.117], [6.342, 2.99, 3.159], [6.356, 4.516, 1.077], [4.078, -0.001, 5.122], [4.212, 1.523, 7.394], [6.465, 3.103, 7.37], [6.357, 4.52, 5.24], [4.207, 5.941, 1.054], [4.196, 7.426, 3.142], [6.35, 8.807, 3.047], [6.367, 10.413, 1.082], [4.225, 5.972, 5.268], [4.197, 7.428, 7.395], [6.332, 8.841, 7.502], [6.356, 10.426, 5.255]]}}, "superlattice_before_relaxing": {"cell_A": [[8.447, 0.0, 0.0], [0.0, 11.946, 0.0], [0.0, 0.0, 34.09]], "symbols": ["Zn", "S", "Zn", "Te", "Zn", "Te", "Zn", "Te", "Zn", "Te", "Zn", "Te", "Zn", "Te", "Zn", "Te", "Zn", "Te", "Zn", "Te", "Zn", "Te", "Zn", "Te", "Zn", "Te", "Zn", "Te", "Zn", "Te", "Zn", "Te", "Zn", "S", "Zn", "Te", "Zn", "Te", "Zn", "Te", "Zn", "Te", "Zn", "Te", "Zn", "Te", "Zn", "Te", "Zn", "Te", "Zn", "Te", "Zn", "Te", "Zn", "Te", "Zn", "Te", "Zn", "Te", "Zn", "Te", "Zn", "Te", "In", "P", "In", "P", "In", "P", "In", "P", "In", "P", "In", "P", "In", "P", "In", "P", "In", "P", "In", "P", "In", "Sb", "In", "P", "In", "P", "In", "P", "In", "P", "In", "Sb", "In", "P", "In", "P", "In", "P", "In", "P", "In", "P", "In", "P", "In", "P", "In", "P", "In", "P", "In", "P", "In", "Sb", "In", "P", "In", "P", "In", "P", "In", "P", "In", "Sb"], "positions_A": [[0.0, 0.147, 1.242], [0.0, 1.488, 3.227], [1.946, 2.858, 3.239], [2.088, 4.421, 1.112], [0.0, 0.146, 5.206], [0.0, 1.454, 7.535], [2.094, 2.992, 7.547], [2.088, 4.421, 5.36], [0.0, 5.977, 1.067], [0.0, 7.455, 3.226], [2.115, 8.975, 3.239], [2.08, 10.49, 1.107], [0.0, 5.977, 5.379], [0.0, 7.458, 7.535], [2.091, 9.016, 7.547], [2.08, 10.49, 5.364], [4.224, 0.017, 1.079], [4.224, 1.501, 3.227], [6.501, 2.858, 3.239], [6.359, 4.421, 1.112], [4.224, 0.017, 5.371], [4.224, 1.486, 7.537], [6.353, 2.992, 7.547], [6.359, 4.421, 5.36], [4.224, 5.941, 1.091], [4.224, 7.449, 3.232], [6.332, 8.975, 3.239], [6.367, 10.49, 1.107], [4.224, 5.942, 5.371], [4.224, 7.461, 7.542], [6.356, 9.016, 7.547], [6.367, 10.49, 5.364], [0.0, 0.147, 9.861], [0.0, 1.488, 11.845], [1.946, 2.858, 11.858], [2.088, 4.421, 9.73], [0.0, 0.146, 13.824], [0.0, 1.454, 16.153], [2.094, 2.992, 16.166], [2.088, 4.421, 13.979], [0.0, 5.977, 9.686], [0.0, 7.455, 11.844], [2.115, 8.975, 11.857], [2.08, 10.49, 9.725], [0.0, 5.977, 13.998], [0.0, 7.458, 16.153], [2.091, 9.016, 16.166], [2.08, 10.49, 13.983], [4.224, 0.017, 9.698], [4.224, 1.501, 11.846], [6.501, 2.858, 11.858], [6.359, 4.421, 9.73], [4.224, 0.017, 13.99], [4.224, 1.486, 16.155], [6.353, 2.992, 16.166], [6.359, 4.421, 13.979], [4.224, 5.941, 9.71], [4.224, 7.449, 11.85], [6.332, 8.975, 11.857], [6.367, 10.49, 9.725], [4.224, 5.942, 13.989], [4.224, 7.461, 16.16], [6.356, 9.016, 16.166], [6.367, 10.49, 13.983], [0.01, 11.945, 18.301], [0.022, 1.534, 20.374], [2.107, 3.021, 20.375], [2.093, 4.521, 18.316], [0.121, 0.124, 22.506], [0.029, 1.535, 24.643], [1.998, 3.137, 24.625], [2.093, 4.522, 22.476], [0.017, 5.972, 18.308], [0.025, 7.427, 20.378], [2.09, 8.923, 20.392], [2.088, 10.414, 18.312], [0.001, 6.003, 22.487], [0.024, 7.432, 24.631], [2.111, 8.953, 24.617], [2.069, 10.41, 22.483], [4.226, 11.82, 18.411], [4.203, 1.538, 20.354], [6.342, 2.99, 20.396], [6.356, 4.516, 18.314], [4.078, 11.945, 22.359], [4.212, 1.523, 24.631], [6.465, 3.103, 24.607], [6.357, 4.52, 22.477], [4.207, 5.941, 18.291], [4.196, 7.426, 20.379], [6.35, 8.807, 20.284], [6.367, 10.413, 18.319], [4.225, 5.972, 22.506], [4.197, 7.428, 24.633], [6.332, 8.841, 24.739], [6.356, 10.426, 22.492], [0.01, 11.945, 26.727], [0.022, 1.534, 28.8], [2.107, 3.021, 28.802], [2.093, 4.521, 26.743], [0.121, 0.124, 30.933], [0.029, 1.535, 33.069], [1.998, 3.137, 33.052], [2.093, 4.522, 30.903], [0.017, 5.972, 26.734], [0.025, 7.427, 28.804], [2.09, 8.923, 28.818], [2.088, 10.414, 26.739], [0.001, 6.003, 30.913], [0.024, 7.432, 33.058], [2.111, 8.953, 33.044], [2.069, 10.41, 30.909], [4.226, 11.82, 26.837], [4.203, 1.538, 28.781], [6.342, 2.99, 28.823], [6.356, 4.516, 26.741], [4.078, 11.945, 30.786], [4.212, 1.523, 33.058], [6.465, 3.103, 33.033], [6.357, 4.52, 30.903], [4.207, 5.941, 26.718], [4.196, 7.426, 28.805], [6.35, 8.807, 28.71], [6.367, 10.413, 26.746], [4.225, 5.972, 30.932], [4.197, 7.428, 33.059], [6.332, 8.841, 33.166], [6.356, 10.426, 30.919]]}, "superlattice_after_relaxing": {"cell_A": [[8.447, 0.0, 0.0], [0.0, 11.946, 0.0], [0.0, 0.0, 34.09]], "symbols": ["Zn", "S", "Zn", "Te", "Zn", "Te", "Zn", "Te", "Zn", "Te", "Zn", "Te", "Zn", "Te", "Zn", "Te", "Zn", "Te", "Zn", "Te", "Zn", "Te", "Zn", "Te", "Zn", "Te", "Zn", "Te", "Zn", "Te", "Zn", "Te", "Zn", "S", "Zn", "Te", "Zn", "Te", "Zn", "Te", "Zn", "Te", "Zn", "Te", "Zn", "Te", "Zn", "Te", "Zn", "Te", "Zn", "Te", "Zn", "Te", "Zn", "Te", "Zn", "Te", "Zn", "Te", "Zn", "Te", "Zn", "Te", "In", "P", "In", "P", "In", "P", "In", "P", "In", "P", "In", "P", "In", "P", "In", "P", "In", "P", "In", "P", "In", "Sb", "In", "P", "In", "P", "In", "P", "In", "P", "In", "Sb", "In", "P", "In", "P", "In", "P", "In", "P", "In", "P", "In", "P", "In", "P", "In", "P", "In", "P", "In", "P", "In", "Sb", "In", "P", "In", "P", "In", "P", "In", "P", "In", "Sb"], "positions_A": [[0.007, 0.319, 1.081], [-0.003, 1.523, 3.194], [1.947, 2.883, 3.264], [2.067, 4.535, 1.2], [0.0, 0.196, 5.198], [0.002, 1.503, 7.539], [2.095, 3.039, 7.576], [2.094, 4.457, 5.379], [0.011, 6.132, 0.949], [-0.004, 7.482, 3.224], [2.103, 8.999, 3.27], [2.04, 10.521, 1.13], [0.002, 6.005, 5.379], [0.002, 7.492, 7.54], [2.089, 9.056, 7.565], [2.08, 10.538, 5.38], [4.226, -0.008, 1.159], [4.23, 1.532, 3.266], [6.504, 2.909, 3.231], [6.377, 4.532, 1.125], [4.223, 0.066, 5.421], [4.223, 1.533, 7.58], [6.354, 3.039, 7.568], [6.355, 4.458, 5.366], [4.208, 6.055, 0.963], [4.23, 7.494, 3.196], [6.347, 9.011, 3.32], [6.414, 10.524, 1.19], [4.224, 5.99, 5.346], [4.222, 7.5, 7.534], [6.358, 9.046, 7.579], [6.368, 10.544, 5.416], [0.001, 0.188, 9.863], [0.001, 1.54, 11.843], [1.949, 2.911, 11.889], [2.088, 4.47, 9.758], [0.003, 0.194, 13.805], [-0.008, 1.537, 16.112], [2.097, 3.099, 16.319], [2.083, 4.443, 14.038], [0.001, 6.021, 9.701], [0.001, 7.492, 11.866], [2.113, 9.019, 11.903], [2.079, 10.524, 9.756], [0.0, 6.009, 14.013], [-0.002, 7.537, 16.148], [2.099, 9.128, 16.319], [2.072, 10.526, 14.044], [4.223, 0.048, 9.733], [4.222, 1.549, 11.866], [6.497, 2.911, 11.896], [6.359, 4.468, 9.757], [4.221, 0.045, 13.986], [4.229, 1.56, 16.131], [6.347, 3.125, 16.355], [6.363, 4.442, 14.052], [4.223, 5.989, 9.711], [4.222, 7.487, 11.86], [6.333, 9.01, 11.881], [6.369, 10.526, 9.752], [4.223, 5.955, 13.98], [4.227, 7.543, 16.108], [6.351, 9.143, 16.247], [6.375, 10.535, 13.998], [-0.001, 11.803, 18.428], [0.024, 1.499, 20.399], [2.109, 2.988, 20.348], [2.118, 4.403, 18.234], [0.117, 0.074, 22.521], [0.029, 1.491, 24.649], [2.002, 3.089, 24.59], [2.087, 4.491, 22.451], [0.01, 5.791, 18.388], [0.024, 7.384, 20.349], [2.098, 8.886, 20.345], [2.116, 10.389, 18.282], [-0.003, 5.981, 22.478], [0.023, 7.397, 24.623], [2.112, 8.912, 24.594], [2.062, 10.355, 22.457], [4.224, 11.82, 18.391], [4.199, 1.504, 20.346], [6.337, 2.942, 20.397], [6.326, 4.405, 18.294], [4.081, 11.876, 22.329], [4.215, 1.469, 24.598], [6.464, 3.057, 24.581], [6.362, 4.485, 22.465], [4.211, 5.829, 18.394], [4.196, 7.388, 20.397], [6.342, 8.766, 20.165], [6.331, 10.39, 18.208], [4.227, 5.93, 22.519], [4.199, 7.391, 24.635], [6.332, 8.81, 24.697], [6.364, 10.357, 22.416], [0.009, 11.905, 26.739], [0.021, 1.474, 28.831], [2.105, 2.965, 28.76], [2.093, 4.474, 26.709], [0.12, 0.07, 30.994], [0.039, 1.499, 33.124], [2.007, 3.052, 32.903], [2.097, 4.502, 30.832], [0.016, 5.928, 26.72], [0.024, 7.393, 28.784], [2.093, 8.884, 28.775], [2.09, 10.381, 26.708], [-0.0, 5.967, 30.898], [0.035, 7.352, 33.061], [2.11, 8.84, 32.906], [2.077, 10.375, 30.86], [4.226, 11.787, 26.827], [4.204, 1.486, 28.785], [6.343, 2.939, 28.776], [6.355, 4.471, 26.709], [4.075, 11.931, 30.833], [4.204, 1.45, 33.145], [6.46, 2.973, 32.846], [6.354, 4.496, 30.827], [4.207, 5.899, 26.717], [4.201, 7.393, 28.797], [6.352, 8.782, 28.685], [6.365, 10.378, 26.712], [4.226, 5.945, 30.934], [4.186, 7.338, 33.1], [6.335, 8.705, 33.08], [6.344, 10.39, 30.909]]}, "run_times": ["r²SCAN+rVV10 relaxation of a strained layer in VASP, 2 runs (32 atoms): 1,315 to 2,184 s each on 16 vCPUs (AMD EPYC).", "r²SCAN and HSE06 levels of a strained layer in VASP, 2 runs (32 atoms): 1,984 to 2,328 s each on 16 vCPUs (AMD EPYC, Intel Xeon).", "r²SCAN levels of a strained layer, without and with spin–orbit coupling, in VASP, 2 runs (32 atoms): 412 to 604 s each on 16 vCPUs (AMD EPYC).", "r²SCAN relaxation of the superlattice in VASP (128 atoms): 3,329 s on 60 vCPUs (AMD EPYC)."]}